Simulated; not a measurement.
{"material": "amorphous SiO₂/largely crystalline HfO₂ with an oxide layer of 75% Ge and 25% Ti", "family": "dipole layers between amorphous silica and largely crystalline hafnia", "design": {"dopant": "Ge", "codopant": "Ti", "share": 25}, "added_cations_1e14_per_cm2": {"Ge": 5.44, "Ti": 1.81}, "method": "Learned potentials made this structure. NEP89 quenched the two films, and PET-MAD relaxed them, and then, with every mass set to 25 u, melted the middle of the stack at 5000 K, held it at 3200 K for 4.5 ps, cooled it to 1400 K in 9 ps and then to 100 K, and relaxed it. r²SCAN at 500 eV (PAW, Γ point, dipole correction) then relaxed it for up to 12 steps, towards 0.12 eV/Å. Atoms tagged 0 stayed where the potentials put them, and those tagged 2 moved as one body. The undoped stacks' and crystalline oxides' values were calculated beforehand in the DFT code, with the same PAW files. A threshold shift is the vacuum step of a blank, which is the same stack with a layer of HfO₂, less this stack's.", "check_against_measurements": "This method missed its check: for six elements, differences between mean shifts were 0.32 V off, where 0.25 was allowed and predicting no change gives 0.44. That supports a large change's direction, and not its size. The other quantities are unchecked. No measured shift was compared for Ge. Measured with Ti alone, in other stacks: about +0.25 V for 1 nm of its oxide (Maeng et al., Applied Physics Letters 96, 082905, 2010).", "limits": "There is no silicon channel, gate metal or fixed charge, and the layer was put at the interface by hand. The potentials have no explicit long-range electrostatics. PET-MAD's energies favour large dipoles more than r²SCAN's do, so it probably exaggerates differences between layers. The slab's free faces can set its gap. The melt's height is fixed by an assumed volume for each oxide, which the added thickness mostly repeats.", "note": "This is one small glass. Its step scatters from glass to glass by 0.6 to 1.2 V, depending on the layer, so only the mean of many is a prediction. A state's shares are as the DFT code divides it among the atoms, and another division would give other shares.", "zero_of_the_shifts": "The blank only adds HfO₂ to HfO₂, which should shift nothing, yet its vacuum step lies 0.26 ± 0.05 V from that of the stack with no layer, for an unknown cause. So the zero of these shifts is unsure by about that much, and those from the blank were mostly more negative than the measured ones. This layer's mean shift is negative from the blank and positive from the stack with no layer, so the calculation doesn't show which way it moves a threshold.", "threshold_shift_of_all_cells_V": {"mean": -0.03, "standard_error": 0.064, "cells": 124, "mean_from_the_stack_with_no_layer": 0.237}, "r2SCAN": {"vacuum_step_hafnia_less_silica_eV": -1.999, "slab_gap_eV": 3.901, "highest_filled_state_shares": {"O": 0.95, "Si": 0.0, "Hf": 0.03, "Ge": 0.01, "Ti": 0.01}, "lowest_empty_state_shares": {"O": 0.28, "Si": 0.01, "Hf": 0.04, "Ge": 0.07, "Ti": 0.6}, "threshold_shift_V": 0.584, "largest_force_left_eV_per_angstrom": 0.117, "dopants": {"Ge": {"effective_coordination_number": 4.06, "oxygen_bond_angstrom": 1.769, "share_of_its_oxygens_on_Si": 0.29, "share_of_its_oxygens_on_Hf": 0.43}, "Ti": {"effective_coordination_number": 3.94, "oxygen_bond_angstrom": 1.836, "share_of_its_oxygens_on_Si": 0.33, "share_of_its_oxygens_on_Hf": 0.56}}, "Si_O_Si_bridges": 42, "oxygens_on_one_Si": 12, "O_O_bonds": 0}, "structure_from_the_learned_potentials": {"cell_angstrom": [10.5, 10.5, 29.0], "elements": "O O O O O Si Si O Si Si Si O Si Si O O O Si O Si Si O O Si Si Si O O O O O Si O O O O O O O O Si O O O Si O O O O O O O O Si O O O Si Si O Si Si Si O Si O Si O O O O O Hf O O O Hf O Hf O O O O O O O Hf O O O Hf Hf O O O O Hf O O O O O O Hf Hf O Hf O Hf O O Hf O O Hf Hf O O Hf O Hf O Hf O Hf O Hf O O Hf O Hf O O Hf O O O O O O O Hf Hf O Ge O O Ge Ge Ge O O O Ge Ti O O Ge O O O O Ti O O O O", "tags": "101011000000111100101101001100010011001110100001010111001011010010110110211222221212112212212221212111111112222111222112211211122212121221211211111111111111111111111111", "positions_angstrom": [[0.261, 8.168, 11.367], [6.463, 9.793, 5.196], [6.995, 1.13, 14.784], [7.145, 3.904, 5.576], [7.576, 4.468, 12.185], [9.31, 0.87, 8.958], [5.062, 9.721, 6.034], [4.737, 3.018, 6.12], [2.286, 0.317, 6.113], [1.471, 7.931, 7.382], [6.609, 5.971, 8.469], [3.157, 4.156, 7.85], [2.463, 5.539, 11.845], [0.462, 7.4, 12.759], [1.278, 8.301, 8.987], [1.006, 5.887, 12.487], [5.326, 6.929, 8.094], [5.747, 4.28, 6.311], [1.7, 10.254, 10.982], [3.699, 2.698, 7.309], [0.706, 9.21, 10.22], [4.752, 3.051, 10.981], [3.79, 0.089, 5.477], [5.598, 1.086, 15.658], [8.681, 3.822, 6.144], [6.807, 9.943, 8.463], [9.922, 10.092, 9.748], [7.709, 9.204, 12.555], [4.597, 8.189, 5.924], [6.177, 4.528, 7.862], [0.676, 4.201, 8.488], [3.959, 2.048, 9.993], [8.748, 3.639, 7.764], [8.982, 10.395, 5.256], [9.623, 7.293, 13.592], [6.608, 5.65, 10.018], [1.889, 9.407, 6.825], [8.011, 6.479, 7.748], [9.699, 2.268, 9.697], [7.666, 0.764, 8.905], [2.147, 4.093, 9.139], [4.516, 2.015, 8.528], [8.92, 10.33, 17.617], [9.978, 0.842, 7.473], [9.97, 1.032, 5.857], [5.452, 10.163, 7.573], [8.366, 7.775, 5.433], [3.166, 4.341, 12.673], [2.732, 6.909, 7.13], [1.312, 1.391, 14.287], [0.962, 0.732, 5.249], [3.61, 9.692, 12.769], [4.079, 0.507, 10.482], [3.052, 0.253, 11.716], [9.45, 2.54, 5.497], [2.49, 1.681, 6.987], [5.612, 7.901, 12.108], [7.912, 9.303, 5.774], [6.973, 8.347, 11.34], [6.707, 9.042, 9.877], [9.066, 6.73, 6.488], [7.892, 5.466, 10.987], [4.341, 6.862, 6.785], [4.889, 5.607, 5.88], [4.091, 3.013, 12.485], [9.337, 5.275, 5.806], [9.697, 3.769, 9.06], [8.033, 7.072, 11.33], [0.046, 7.358, 6.818], [2.365, 5.234, 10.256], [9.154, 4.878, 10.118], [7.828, 9.237, 7.408], [9.625, 9.451, 22.264], [1.285, 4.752, 17.605], [1.283, 7.448, 16.662], [0.238, 0.701, 21.985], [6.956, 7.701, 23.355], [5.805, 2.451, 23.795], [4.366, 2.449, 22.275], [2.997, 9.442, 23.737], [3.848, 0.695, 18.166], [0.553, 5.951, 23.8], [7.891, 8.653, 15.434], [5.806, 5.954, 23.795], [9.416, 4.474, 18.054], [1.524, 2.776, 19.573], [6.957, 4.202, 23.361], [2.996, 5.946, 23.748], [4.153, 9.523, 20.181], [0.238, 4.199, 21.988], [9.622, 2.451, 22.267], [3.039, 7.694, 19.72], [2.96, 0.699, 21.79], [5.485, 4.199, 21.979], [2.996, 2.442, 23.754], [6.642, 6.089, 16.86], [9.624, 5.951, 22.263], [9.503, 9.451, 20.13], [0.553, 2.448, 23.804], [6.397, 1.034, 19.076], [9.053, 2.386, 19.832], [1.845, 9.787, 16.173], [9.856, 7.502, 18.177], [5.089, 2.53, 18.423], [7.33, 3.083, 13.577], [2.108, 2.357, 16.735], [0.424, 9.345, 17.77], [5.487, 7.697, 21.969], [4.368, 5.947, 22.274], [2.963, 7.687, 21.789], [8.244, 2.455, 23.733], [8.465, 7.644, 19.702], [7.061, 9.082, 19.28], [1.717, 6.253, 19.642], [1.705, 7.696, 23.374], [1.703, 4.196, 23.38], [8.213, 4.201, 21.776], [5.306, 2.904, 13.505], [5.488, 5.817, 18.399], [8.213, 0.705, 21.775], [6.954, 0.702, 23.358], [9.451, 5.917, 20.251], [2.482, 0.87, 19.624], [8.244, 9.452, 23.725], [2.607, 4.496, 19.593], [3.966, 2.416, 20.148], [8.268, 0.499, 19.524], [2.96, 4.189, 21.796], [0.554, 9.449, 23.802], [4.37, 9.447, 22.267], [7.046, 6.212, 19.594], [1.705, 0.697, 23.376], [0.742, 0.777, 18.379], [0.241, 7.702, 21.98], [8.252, 4.355, 19.656], [5.805, 9.451, 23.788], [8.245, 5.955, 23.727], [4.223, 5.933, 20.171], [8.215, 7.699, 21.773], [4.026, 4.35, 18.153], [9.549, 10.486, 14.883], [5.483, 0.701, 21.973], [0.379, 2.837, 17.76], [5.336, 9.69, 18.482], [9.476, 6.036, 15.91], [8.076, 7.996, 13.803], [1.779, 9.212, 19.205], [4.527, 7.743, 18.239], [4.101, 8.05, 12.974], [2.162, 8.194, 15.318], [7.764, 5.714, 15.597], [2.422, 2.646, 9.854], [9.87, 2.369, 16.132], [9.158, 2.297, 13.295], [10.104, 1.635, 14.553], [2.465, 1.06, 15.621], [3.262, 6.929, 11.969], [6.477, 3.898, 18.874], [10.469, 5.947, 17.364], [7.611, 4.047, 15.188], [6.063, 10.303, 16.628], [7.146, 6.555, 14.162], [1.442, 8.262, 13.739], [8.07, 10.336, 15.9], [4.156, 0.741, 15.029], [5.471, 2.427, 16.51], [3.077, 1.715, 12.45], [3.825, 7.815, 14.754]]}, "structure_after_r2SCAN": {"cell_angstrom": [10.5, 10.5, 29.0], "elements": "O O O O O Si Si O Si Si Si O Si Si O O O Si O Si Si O O Si Si Si O O O O O Si O O O O O O O O Si O O O Si O O O O O O O O Si O O O Si Si O Si Si Si O Si O Si O O O O O Hf O O O Hf O Hf O O O O O O O Hf O O O Hf Hf O O O O Hf O O O O O O Hf Hf O Hf O Hf O O Hf O O Hf Hf O O Hf O Hf O Hf O Hf O Hf O O Hf O Hf O O Hf O O O O O O O Hf Hf O Ge O O Ge Ge Ge O O O Ge Ti O O Ge O O O O Ti O O O O", "tags": "101011000000111100101101001100010011001110100001010111001011010010110110211222221212112212212221212111111112222111222112211211122212121221211211111111111111111111111111", "positions_angstrom": [[0.298, 8.129, 11.342], [6.463, 9.793, 5.196], [7.104, 1.258, 14.829], [7.145, 3.904, 5.576], [7.614, 4.554, 12.213], [9.324, 0.862, 8.961], [5.062, 9.721, 6.034], [4.737, 3.018, 6.12], [2.286, 0.317, 6.113], [1.471, 7.931, 7.382], [6.609, 5.971, 8.469], [3.157, 4.156, 7.85], [2.463, 5.516, 11.879], [0.506, 7.446, 12.773], [1.3, 8.306, 8.983], [1.042, 5.915, 12.579], [5.326, 6.929, 8.094], [5.747, 4.28, 6.311], [1.725, 10.214, 11.03], [3.699, 2.698, 7.309], [0.732, 9.201, 10.223], [4.754, 3.025, 10.974], [3.79, 0.089, 5.477], [5.701, 1.215, 15.697], [8.681, 3.822, 6.144], [6.807, 9.943, 8.463], [9.957, 10.096, 9.757], [7.705, 9.253, 12.526], [4.597, 8.189, 5.924], [6.177, 4.528, 7.862], [0.676, 4.201, 8.488], [3.947, 2.034, 9.986], [8.748, 3.639, 7.764], [8.982, 10.395, 5.256], [9.663, 7.423, 13.608], [6.628, 5.661, 10.02], [1.889, 9.407, 6.825], [8.011, 6.479, 7.748], [9.708, 2.265, 9.695], [7.681, 0.752, 8.918], [2.144, 4.088, 9.142], [4.516, 2.015, 8.528], [9.053, 10.497, 17.656], [9.978, 0.842, 7.473], [9.97, 1.032, 5.857], [5.452, 10.163, 7.573], [8.366, 7.775, 5.433], [3.157, 4.297, 12.684], [2.732, 6.909, 7.13], [1.395, 1.574, 14.306], [0.962, 0.732, 5.249], [3.718, 9.666, 12.747], [4.072, 0.487, 10.447], [3.1, 0.217, 11.716], [9.45, 2.54, 5.497], [2.49, 1.681, 6.987], [5.673, 7.835, 12.109], [7.912, 9.303, 5.774], [7.001, 8.35, 11.323], [6.702, 9.04, 9.869], [9.066, 6.73, 6.488], [7.926, 5.501, 10.974], [4.341, 6.862, 6.785], [4.889, 5.607, 5.88], [4.126, 3.001, 12.486], [9.337, 5.275, 5.806], [9.7, 3.763, 9.054], [8.09, 7.108, 11.29], [0.046, 7.358, 6.818], [2.325, 5.206, 10.292], [9.169, 4.875, 10.112], [7.828, 9.237, 7.408], [9.784, 9.702, 22.303], [1.461, 4.97, 17.583], [1.378, 7.627, 16.661], [0.397, 0.952, 22.024], [7.116, 7.951, 23.394], [5.964, 2.701, 23.833], [4.525, 2.7, 22.314], [3.156, 9.693, 23.776], [4.011, 0.915, 18.213], [0.712, 6.202, 23.839], [7.965, 8.804, 15.423], [5.965, 6.205, 23.833], [9.606, 4.692, 18.101], [1.71, 2.997, 19.571], [7.116, 4.452, 23.399], [3.155, 6.196, 23.787], [4.285, 9.778, 20.226], [0.398, 4.45, 22.027], [9.781, 2.702, 22.306], [3.208, 7.92, 19.756], [3.119, 0.95, 21.828], [5.645, 4.45, 22.018], [3.156, 2.692, 23.792], [6.794, 6.254, 16.882], [9.783, 6.202, 22.302], [9.691, 9.691, 20.167], [0.712, 2.699, 23.843], [6.583, 1.283, 19.094], [9.222, 2.624, 19.896], [1.954, 9.939, 16.142], [9.986, 7.716, 18.176], [5.263, 2.76, 18.45], [7.379, 3.192, 13.611], [2.277, 2.541, 16.724], [0.565, 9.551, 17.784], [5.646, 7.948, 22.008], [4.527, 6.198, 22.313], [3.122, 7.938, 21.828], [8.403, 2.705, 23.771], [8.641, 7.887, 19.74], [7.221, 9.346, 19.408], [1.9, 6.475, 19.647], [1.864, 7.947, 23.413], [1.863, 4.447, 23.419], [8.372, 4.452, 21.814], [5.36, 2.952, 13.496], [5.662, 6.042, 18.432], [8.372, 0.956, 21.814], [7.113, 0.952, 23.397], [9.618, 6.168, 20.294], [2.654, 1.078, 19.651], [8.403, 9.702, 23.764], [2.791, 4.717, 19.62], [4.141, 2.653, 20.179], [8.447, 0.737, 19.558], [3.12, 4.439, 21.835], [0.713, 9.699, 23.84], [4.529, 9.698, 22.305], [7.234, 6.456, 19.597], [1.865, 0.948, 23.415], [0.907, 0.987, 18.386], [0.4, 7.952, 22.019], [8.429, 4.595, 19.686], [5.965, 9.702, 23.827], [8.404, 6.205, 23.766], [4.394, 6.168, 20.212], [8.374, 7.949, 21.812], [4.204, 4.578, 18.184], [9.661, 10.655, 14.938], [5.643, 0.952, 22.012], [0.572, 3.056, 17.758], [5.513, 9.921, 18.566], [9.601, 6.166, 15.911], [8.109, 8.104, 13.806], [1.941, 9.411, 19.196], [4.721, 7.984, 18.309], [4.161, 8.012, 12.952], [2.237, 8.337, 15.284], [7.892, 5.832, 15.612], [2.415, 2.633, 9.847], [10.005, 2.557, 16.175], [9.222, 2.437, 13.342], [10.192, 1.814, 14.6], [2.579, 1.228, 15.609], [3.309, 6.885, 11.969], [6.648, 4.131, 18.912], [10.628, 6.162, 17.347], [7.685, 4.166, 15.215], [6.186, 10.462, 16.691], [7.211, 6.657, 14.196], [1.494, 8.35, 13.715], [8.181, 10.468, 15.936], [4.279, 0.832, 15.049], [5.575, 2.569, 16.528], [3.153, 1.668, 12.471], [3.866, 7.847, 14.737]]}, "run_times": ["melt and quench of 2 cells with the learned potential PET-MAD, 64 runs (168 atoms): 2,478 to 6,967 s each on 4 vCPUs (AMD EPYC, Intel Xeon).", "r²SCAN relaxation, 127 runs (168 atoms): 91 to 1,007 s each on 16 vCPUs (AMD EPYC, Intel Xeon).", "HSE06 single point, 4 runs (168 atoms): 656 to 1,028 s each on 16 vCPUs (AMD EPYC, Intel Xeon)."]}